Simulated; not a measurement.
{"formula": "HfO2", "crystal": "monoclinic HfO2", "space_group": "P2_1/c", "property": "how much a point defect lowers the lattice thermal conductivity", "of": {"defect": "Sc on Hf's site", "site": "4e (0.2237, 0.0417, 0.2922)", "charge": -1, "unpaired_electrons": 0, "guest's_distance_from_that_site_in_r²SCAN_Å": 0.02, "masses_amu": {"Sc": 45.0, "Hf": 178.5}, "1e20_per_cm3_as_percent_of_the_atoms": 0.11}, "series": ["Defects on Hf's site in monoclinic HfO2, at a charge of −1, as scatterers of heat", "Sc on Hf's site in monoclinic HfO2, at each charge, as a scatterer of heat", "Sc on Hf's site in different crystals, at a charge of −1, as a scatterer of heat"], "method": {"programs": "VASP 6.6.1 for the forces, phono3py 4.13 for three-phonon scattering and the Boltzmann equation, FourPhonon 1.3 for four-phonon scattering, and our own scripts for the sum over the three lowest branches, isotope scattering (by Tamura's formula), relaxations, force constants and T-matrix", "steps": ["The defect's spin and starting structure were taken from a separate search of ours in VASP, among several structures. By that search's energies in r²SCAN, set against HSE06's band edges, this is its stable charge for Fermi levels from 0.81 to 5.68 eV above the valence-band top, in a gap of 5.68 eV.", "It was relaxed in r²SCAN in supercells of 72 and 144 sites, and from r²SCAN's structure in HSE06 and in PBEsol in 72, each at that method's own lattice constants, in a uniform background charge. Its distances and stretching constants are given for the large supercell in r²SCAN, and for the small one in the other two.", "In each of those, force constants were calculated for the guest and its first neighbours, and for any far-moved or spin-bearing atoms and their neighbours, by moves of ±0.02 Å, with symmetry used for equivalent atoms. In r²SCAN's small supercell that was done for the nearest 14 atoms, out to about the second neighbours, and every method takes the outer ones' part from there. HSE06 and PBEsol take the change from the small supercell to the large one from r²SCAN. Further out, to about 9 Å, the change in the force constants comes from the defect's strain and the pure crystal's third-order constants.", "Each phonon's rate of scattering is the T-matrix's, which holds to all orders for one defect in an endless crystal (after Mingo and others, 2010). It's averaged over the defect's orientations, multiplied by the concentration, and added to the phonon's other rates. A rate that is given for a frequency is a weighted mean over the phonons within about 12% of it, each scaled to it as the fourth power (or within about 20% and as the square, for the pure crystal's). So near a sharp resonance it can be far from the rate at that very frequency. Mass and bonds interfere, so their separate parts don't add up to the whole. A resonance here is a frequency at which one scattering channel's phase shift rises through an odd multiple of π/2, where that channel scatters as strongly as it can. It may be sharp or very broad, and is counted only if the shift goes on by at least 0.1π before it falls back. The shifts are found with the crystal's spectrum smoothed over about 0.2% of its highest frequency, so a resonance that needs a sharper feature of that spectrum, such as a flat band's edge, isn't counted. In 200 tests on coarser grids of frequencies and wavevectors, 96% gave the same result within 3%. In the others the lowest resonance moved by up to 60%, or was found on only one grid.", "The pure crystal was relaxed in each method, at 0 K and with no thermal expansion. HSE06's was relaxed in r²SCAN with the hybrid's change in the forces and stress added, as found in a supercell of 72 atoms.", "Its harmonic force constants come from moving each atom by ±0.02 Å, in r²SCAN in a supercell of 144 atoms. HSE06's and PBEsol's are those, plus the method's own difference from r²SCAN in 72 atoms. Each supercell has one k-point, away from Γ, and a cutoff of 420 eV. The dipoles' long-range part has VASP's Born charges in PBEsol, and the electronic permittivity in r²SCAN from our DFT code. It's multiplied by 1.03 in HSE06 and 0.92 in PBEsol, as fitted to their distant force constants.", "Its third- and fourth-order constants were fitted to the forces in small, randomly shaken supercells, in r²SCAN and in PBEsol. HSE06 has no fit of its own. It takes r²SCAN's, with the third order multiplied by 1.02, the ratio of the two methods' cubic forces in one shaken supercell.", "The conductivity is the lattice's alone, with three-phonon, four-phonon and natural isotope scattering, and is a mean over directions unless one is named. Relaxation times were summed over a mesh of 2,197 wavevectors, except in the three lowest branches, which our own script summed over 6,000 distinct ones that crowd towards Γ. There the three- and four-phonon rates are interpolated, with the three-phonon ones near Γ calculated on meshes two and four times as fine. For longer waves than were calculated, both are taken to fall as the square of the frequency. What the full solution of the Boltzmann equation adds to the relaxation times' result was taken from a mesh of 125 wavevectors, and the tunnelling between branches was added."], "known_error": "This method missed our pass mark against measurements at 300 K. For 11 impurities that give few free carriers, r²SCAN's added thermal resistivity is typically off by a factor of 1.6, either way, where the mark was 1.5. The worst three are off by 2.5 to 3, and the conductivity itself typically by 22%. Of 21 pairs of their samples that differ clearly, 15 are in the right order. A twelfth impurity gave no result. No oxide is in that check. It's much worse for dopants that give free carriers. For five in Si, 3C-SiC and GaN, the measured added resistivity is typically four times r²SCAN's, and can be far more, probably because the carriers' own scattering is left out. So these values aren't those of a crystal with that many free carriers. The change in the force constants is cut off beyond the nearest atoms, in every method alike. Against r²SCAN's own forces for a frozen sound wave, on ten dopants, that put the bonds' part of the scattering off by about 10% in the middle of the acoustic band, and by a typical factor of 1.5 (2.7 at worst) at the lowest frequencies tested, either way. Against published calculations of 12 defects, r²SCAN's added resistivity is within 40% for nine. For three shallow dopants it's about two to four times smaller than theirs, which we haven't explained."}, "results": {"r²SCAN": {"mean_conductivity_at_300_K_without_free_carriers_W_per_m_K": {"pure": 13.1, "1e17 per cm³": 13.1, "1e18 per cm³": 13.1, "1e19 per cm³": 13.0, "1e20 per cm³": 12.2, "1e21 per cm³": 9.0}, "defects_per_cm3_that_lower_it_by": {"a tenth": 1.7e+20, "half": "over 1e21"}, "with_1e20_defects_per_cm3": {"fall_at_300_K_percent": 6.5, "added_thermal_resistivity_at_300_K_m_K_per_kW": 5.3, "conductivity_at_300_K_with_part_of_the_scattering_W_per_m_K": {"the change of mass alone": 12.3, "the change of the bonds alone": 12.6}, "other_conductivities_W_per_m_K": {"along a, at 300 K": {"pure": 13.1, "with_defects": 12.2}, "along b, at 300 K": {"pure": 14.9, "with_defects": 14.0}, "across a and b, at 300 K": {"pure": 11.2, "with_defects": 10.5}, "at 200 K": {"pure": 21.7, "with_defects": 19.3}, "at 400 K": {"pure": 9.51, "with_defects": 9.09}, "at 600 K": {"pure": 6.32, "with_defects": 6.15}, "with boundaries that limit free paths to 20 nm, at 300 K": {"pure": 5.41, "with_defects": 5.07}, "with boundaries that limit free paths to 100 nm, at 300 K": {"pure": 8.42, "with_defects": 7.8}, "with boundaries that limit free paths to 1000 nm, at 300 K": {"pure": 11.4, "with_defects": 10.6}}, "below_which_half_of_the_heat_is_carried_by_relaxation_times_at_300_K": {"frequency_THz": {"pure": 2.3}, "free_path_nm": {"pure": 41}}, "mean_scattering_rates_of_phonons_at_300_K_per_ns": {"1.5 THz": {"by_the_defects": 0.74, "by_their_mass_alone": 0.59, "by_their_bonds_alone": 0.29, "in_the_pure_crystal": 40}, "2 THz": {"by_the_defects": 2.2, "by_their_mass_alone": 1.8, "by_their_bonds_alone": 1.1, "in_the_pure_crystal": 61}, "3 THz": {"by_the_defects": 14, "by_their_mass_alone": 11, "by_their_bonds_alone": 9.0, "in_the_pure_crystal": 120}, "4 THz": {"by_the_defects": 43, "by_their_mass_alone": 35, "by_their_bonds_alone": 18, "in_the_pure_crystal": 180}, "6 THz": {"by_the_defects": 53, "by_their_mass_alone": 49, "by_their_bonds_alone": 29, "in_the_pure_crystal": 330}, "8 THz": {"by_the_defects": 46, "by_their_mass_alone": 25, "by_their_bonds_alone": 19, "in_the_pure_crystal": 670}}}, "lowest_resonance": {"frequency_THz": 4.4}, "the_guest's_neighbours": [{"to": "2 O", "distance_Å": 2.06, "stretching_constant_eV_per_Å2": 4.3}, {"to": "1 O", "distance_Å": 2.16, "stretching_constant_eV_per_Å2": 2.1}, {"to": "1 O", "distance_Å": 2.18, "stretching_constant_eV_per_Å2": 1.8}, {"to": "1 O", "distance_Å": 2.22, "stretching_constant_eV_per_Å2": 1.2}, {"to": "1 O", "distance_Å": 2.26, "stretching_constant_eV_per_Å2": -0.3}, {"to": "1 O", "distance_Å": 2.31, "stretching_constant_eV_per_Å2": -0.4}], "Hf's_neighbours_in_the_pure_crystal": [{"to": "1 O", "distance_Å": 2.03, "stretching_constant_eV_per_Å2": 7.6}, {"to": "1 O", "distance_Å": 2.04, "stretching_constant_eV_per_Å2": 6.7}, {"to": "2 O", "distance_Å": 2.13, "stretching_constant_eV_per_Å2": 4.0}, {"to": "1 O", "distance_Å": 2.15, "stretching_constant_eV_per_Å2": 3.6}, {"to": "1 O", "distance_Å": 2.22, "stretching_constant_eV_per_Å2": 0.2}, {"to": "1 O", "distance_Å": 2.24, "stretching_constant_eV_per_Å2": 1.1}], "principal_stiffnesses_against_moving_that_atom_alone_eV_per_Å2": {"Sc": [15.0, 16.3, 16.8], "Hf in the pure crystal": [23.6, 24.7, 25.1]}}, "HSE06": {"mean_conductivity_at_300_K_without_free_carriers_W_per_m_K": {"pure": 13.0, "1e17 per cm³": 13.0, "1e18 per cm³": 13.0, "1e19 per cm³": 12.9, "1e20 per cm³": 12.2, "1e21 per cm³": 9.01}, "defects_per_cm3_that_lower_it_by": {"a tenth": 1.7e+20, "half": "over 1e21"}, "with_1e20_defects_per_cm3": {"fall_at_300_K_percent": 6.4, "added_thermal_resistivity_at_300_K_m_K_per_kW": 5.2, "conductivity_at_300_K_with_part_of_the_scattering_W_per_m_K": {"the change of mass alone": 12.3, "the change of the bonds alone": 12.6}, "other_conductivities_W_per_m_K": {"along a, at 300 K": {"pure": 13.2, "with_defects": 12.3}, "along b, at 300 K": {"pure": 14.6, "with_defects": 13.7}, "across a and b, at 300 K": {"pure": 11.4, "with_defects": 10.6}, "at 200 K": {"pure": 21.7, "with_defects": 19.3}, "at 400 K": {"pure": 9.49, "with_defects": 9.08}, "at 600 K": {"pure": 6.31, "with_defects": 6.15}, "with boundaries that limit free paths to 20 nm, at 300 K": {"pure": 5.4, "with_defects": 5.06}, "with boundaries that limit free paths to 100 nm, at 300 K": {"pure": 8.4, "with_defects": 7.78}, "with boundaries that limit free paths to 1000 nm, at 300 K": {"pure": 11.3, "with_defects": 10.5}}, "below_which_half_of_the_heat_is_carried_by_relaxation_times_at_300_K": {"frequency_THz": {"pure": 2.3}, "free_path_nm": {"pure": 41}}, "mean_scattering_rates_of_phonons_at_300_K_per_ns": {"1.5 THz": {"by_the_defects": 0.73, "by_their_mass_alone": 0.57, "by_their_bonds_alone": 0.31, "in_the_pure_crystal": 40}, "2 THz": {"by_the_defects": 2.2, "by_their_mass_alone": 1.8, "by_their_bonds_alone": 1.2, "in_the_pure_crystal": 61}, "3 THz": {"by_the_defects": 14, "by_their_mass_alone": 11, "by_their_bonds_alone": 11, "in_the_pure_crystal": 120}, "4 THz": {"by_the_defects": 42, "by_their_mass_alone": 35, "by_their_bonds_alone": 20, "in_the_pure_crystal": 190}, "6 THz": {"by_the_defects": 52, "by_their_mass_alone": 49, "by_their_bonds_alone": 30, "in_the_pure_crystal": 330}, "8 THz": {"by_the_defects": 46, "by_their_mass_alone": 25, "by_their_bonds_alone": 20, "in_the_pure_crystal": 670}}}, "lowest_resonance": {"frequency_THz": 4.3}, "the_guest's_neighbours": [{"to": "2 O", "distance_Å": 2.06, "stretching_constant_eV_per_Å2": 4.1}, {"to": "1 O", "distance_Å": 2.14, "stretching_constant_eV_per_Å2": 2.2}, {"to": "1 O", "distance_Å": 2.17, "stretching_constant_eV_per_Å2": 1.5}, {"to": "1 O", "distance_Å": 2.21, "stretching_constant_eV_per_Å2": 1.0}, {"to": "1 O", "distance_Å": 2.26, "stretching_constant_eV_per_Å2": -0.7}, {"to": "1 O", "distance_Å": 2.31, "stretching_constant_eV_per_Å2": -0.7}], "Hf's_neighbours_in_the_pure_crystal": [{"to": "1 O", "distance_Å": 2.03, "stretching_constant_eV_per_Å2": 7.2}, {"to": "1 O", "distance_Å": 2.04, "stretching_constant_eV_per_Å2": 6.5}, {"to": "2 O", "distance_Å": 2.12, "stretching_constant_eV_per_Å2": 4.0}, {"to": "1 O", "distance_Å": 2.15, "stretching_constant_eV_per_Å2": 3.6}, {"to": "1 O", "distance_Å": 2.22, "stretching_constant_eV_per_Å2": -0.2}, {"to": "1 O", "distance_Å": 2.23, "stretching_constant_eV_per_Å2": 1.0}], "principal_stiffnesses_against_moving_that_atom_alone_eV_per_Å2": {"Sc": [14.9, 16.2, 16.8], "Hf in the pure crystal": [24.0, 25.2, 25.5]}}, "PBEsol": {"mean_conductivity_at_300_K_without_free_carriers_W_per_m_K": {"pure": 13.2, "1e17 per cm³": 13.2, "1e18 per cm³": 13.2, "1e19 per cm³": 13.1, "1e20 per cm³": 12.3, "1e21 per cm³": 9.0}, "defects_per_cm3_that_lower_it_by": {"a tenth": 1.6e+20, "half": "over 1e21"}, "with_1e20_defects_per_cm3": {"fall_at_300_K_percent": 6.7, "added_thermal_resistivity_at_300_K_m_K_per_kW": 5.4, "conductivity_at_300_K_with_part_of_the_scattering_W_per_m_K": {"the change of mass alone": 12.5, "the change of the bonds alone": 12.7}, "other_conductivities_W_per_m_K": {"along a, at 300 K": {"pure": 13.0, "with_defects": 12.1}, "along b, at 300 K": {"pure": 15.4, "with_defects": 14.4}, "across a and b, at 300 K": {"pure": 11.3, "with_defects": 10.5}, "at 200 K": {"pure": 22.2, "with_defects": 19.7}, "at 400 K": {"pure": 9.56, "with_defects": 9.12}, "at 600 K": {"pure": 6.33, "with_defects": 6.16}, "with boundaries that limit free paths to 20 nm, at 300 K": {"pure": 5.37, "with_defects": 5.02}, "with boundaries that limit free paths to 100 nm, at 300 K": {"pure": 8.44, "with_defects": 7.79}, "with boundaries that limit free paths to 1000 nm, at 300 K": {"pure": 11.4, "with_defects": 10.6}}, "below_which_half_of_the_heat_is_carried_by_relaxation_times_at_300_K": {"frequency_THz": {"pure": 2.3}, "free_path_nm": {"pure": 42}}, "mean_scattering_rates_of_phonons_at_300_K_per_ns": {"1.5 THz": {"by_the_defects": 0.8, "by_their_mass_alone": 0.61, "by_their_bonds_alone": 0.34, "in_the_pure_crystal": 40}, "2 THz": {"by_the_defects": 2.4, "by_their_mass_alone": 1.9, "by_their_bonds_alone": 1.3, "in_the_pure_crystal": 60}, "3 THz": {"by_the_defects": 14, "by_their_mass_alone": 11, "by_their_bonds_alone": 11, "in_the_pure_crystal": 120}, "4 THz": {"by_the_defects": 43, "by_their_mass_alone": 36, "by_their_bonds_alone": 21, "in_the_pure_crystal": 180}, "6 THz": {"by_the_defects": 54, "by_their_mass_alone": 50, "by_their_bonds_alone": 30, "in_the_pure_crystal": 320}, "8 THz": {"by_the_defects": 51, "by_their_mass_alone": 28, "by_their_bonds_alone": 18, "in_the_pure_crystal": 670}}}, "lowest_resonance": {"frequency_THz": 4.3}, "the_guest's_neighbours": [{"to": "2 O", "distance_Å": 2.05, "stretching_constant_eV_per_Å2": 4.0}, {"to": "1 O", "distance_Å": 2.15, "stretching_constant_eV_per_Å2": 2.1}, {"to": "1 O", "distance_Å": 2.17, "stretching_constant_eV_per_Å2": 1.7}, {"to": "1 O", "distance_Å": 2.21, "stretching_constant_eV_per_Å2": 1.0}, {"to": "1 O", "distance_Å": 2.25, "stretching_constant_eV_per_Å2": -0.4}, {"to": "1 O", "distance_Å": 2.28, "stretching_constant_eV_per_Å2": -0.2}], "Hf's_neighbours_in_the_pure_crystal": [{"to": "1 O", "distance_Å": 2.03, "stretching_constant_eV_per_Å2": 7.2}, {"to": "1 O", "distance_Å": 2.04, "stretching_constant_eV_per_Å2": 6.7}, {"to": "2 O", "distance_Å": 2.13, "stretching_constant_eV_per_Å2": 4.1}, {"to": "1 O", "distance_Å": 2.15, "stretching_constant_eV_per_Å2": 3.5}, {"to": "1 O", "distance_Å": 2.22, "stretching_constant_eV_per_Å2": 0.3}, {"to": "1 O", "distance_Å": 2.22, "stretching_constant_eV_per_Å2": 1.7}], "principal_stiffnesses_against_moving_that_atom_alone_eV_per_Å2": {"Sc": [14.4, 15.6, 15.9], "Hf in the pure crystal": [23.0, 24.4, 24.5]}}}, "agreement": "At 300 K, 1e20 of these defects per cm³ lower the mean conductivity by 6.5% in r²SCAN, 6.4% in HSE06 and 6.7% in PBEsol. So the methods agree closely on the added resistivity, whose largest value is 1.04 times the smallest. Beside that of the Hf that it replaces, the guest's mean stiffness is 34% lower in r²SCAN, 36% lower in HSE06 and 36% lower in PBEsol. In every method the change of mass alone scatters more than that of the bonds. The lowest resonance is at 4.4 THz in r²SCAN, 4.3 THz in HSE06 and 4.3 THz in PBEsol.", "structure": {"host": {"cell_in_Å": {"r²SCAN": {"a": 5.09, "b": 5.158, "c": 5.266, "β": 99.473}, "HSE06": {"a": 5.091, "b": 5.147, "c": 5.263, "β": 99.523}, "PBEsol": {"a": 5.075, "b": 5.156, "c": 5.243, "β": 99.625}}, "sites_in_r²SCAN": [["Hf", "4e", 0.2237, 0.0417, 0.2922], ["O", "4e", 0.0523, 0.7422, 0.5209], ["O", "4e", 0.4295, 0.1655, 0.6568]], "starting_structure": "a measured one from the Crystallography Open Database"}, "the_guest's_place_in_r²SCAN_as_fractions_of_the_cell": [0.227, 0.04, 0.294], "nearby_atoms_in_r²SCAN_in_Å_from_the_guest_with_x_along_a_and_y_in_the_plane_of_a_and_b": [["Sc", 0.0, 0.0, 0.0], ["O", 1.15, 1.55, -0.72], ["O", 1.74, -1.07, 0.26], ["O", 0.73, 0.66, 1.92], ["O", -0.67, -1.48, -1.45], ["O", -1.62, 1.14, 0.99], ["O", -1.11, -1.57, 1.19], ["O", -1.18, 1.07, -1.66], ["Hf", 2.42, -0.42, 2.13], ["Hf", -0.44, 2.14, 2.57], ["Hf", 0.42, 2.15, -2.59], ["Hf", -2.2, -2.55, -0.45], ["Hf", -2.2, 2.56, -0.44], ["Hf", -2.63, -0.41, 2.14]]}, "notes": {"on all the methods": ["These values are for this defect alone, spread at random, with no clusters or precipitates. The higher concentrations may be far more than the crystal can dissolve.", "A charged defect comes with free carriers or with other defects that balance its charge, and their own scattering is left out, as is any heat that carriers conduct. For a shallow dopant, the free carriers can scatter more than the dopant does.", "The charge's pull on the ions is included only within the supercell. In 16 tests in r²SCAN, carrying it on to 11 Å by Coulomb's law typically raised the added resistivity by about 10% (from −4 to +21%), so it's probably a little low here, unless other charges screen that pull. The rates at the lowest frequencies typically rose by half, and at most nearly threefold, while some others fell. In 56 more tests it moved the lowest resonance by over 10% in about a tenth, and at most by a factor of two.", "Spin–orbit coupling is left out.", "In r²SCAN, the added resistivity at 1e20 per cm³ changes by 0.71% without the finest mesh of wavevectors, by relaxation times, and by 3.7% if the second neighbours' own force constants come from the strain alone.", "One of the pure crystal's shear moduli can be found from its long waves in two ways, which elasticity requires to agree. As speeds of sound, they differ by 9% in r²SCAN, probably from errors in the supercell's most distant force constants. ", "The fit of r²SCAN's third-order constants leaves 9.4% of the cubic forces unexplained, against 3 to 6% in most of our crystals, so the pure crystal's scattering is less sure.", "The pure crystal's own force constants and scattering rates were calculated once beforehand, in 731 core-hours, which the runs below leave out.", "VASP prints its BRMIX warning once in a charged cell's first, rough run, since that starts from neutral atoms' density. That one is harmless."]}, "run_times": ["r²SCAN relaxation in VASP (72 atoms): 501 s on 16 vCPUs (Intel Xeon).", "r²SCAN force constants in VASP, 3 runs (72 atoms): 1,754 to 2,172 s each on 16 vCPUs (AMD EPYC, Intel Xeon).", "the change in the force constants, and the supercell's stability, 4 runs: 2 s each on 4 vCPUs (AMD EPYC, Intel Xeon).", "r²SCAN relaxation in VASP (144 atoms): 735 s on 32 vCPUs (AMD EPYC).", "r²SCAN force constants in VASP, 4 runs (144 atoms): 2,175 to 5,135 s each on 32 vCPUs (AMD EPYC, Intel Xeon).", "the T-matrix, and the Boltzmann equation in phono3py, 3 runs: 163 to 211 s each on 16 vCPUs (AMD EPYC, Intel Xeon).", "the scattering's phase shifts, for any resonances, 3 runs: 72 to 93 s each on 16 vCPUs (Intel Xeon).", "HSE06 relaxation in VASP (72 atoms): 812 s on 16 vCPUs (AMD EPYC).", "HSE06 force constants in VASP, 8 runs (72 atoms): 2,099 to 4,300 s each on 16 vCPUs (AMD EPYC, Intel Xeon).", "PBEsol relaxation in VASP (72 atoms): 122 s on 16 vCPUs (AMD EPYC).", "PBEsol force constants in VASP (72 atoms): 2,118 s on 16 vCPUs (Intel Xeon)."]}